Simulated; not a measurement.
{"material": "amorphous Si₀.₇Nd₀.₃O₁.₈₅ on GaN", "family": "amorphous insulators on GaN and silicon carbide", "design": {"channel": "GaN", "host": "Si", "guest": "Nd", "share": 0.3, "nitrogen": 0}, "what": "one cell of amorphous Si₀.₇Nd₀.₃O₁.₈₅", "formula": "Nd12O74Si28", "method": "Quenched from the melt with the learned potential PET-MAD, which also gave the vibrations, and relaxed with its cell in r²SCAN (our DFT code). The gap with vibrations is from one snapshot, so its difference from the gap at rest is noisy. A gap is at Γ. It passes over one filled level for every 20 anions, and up to as many empty ones that are spread over fewer than ten atoms. The optical permittivity is from r²SCAN in VASP.", "check_against_measurements": {"summary": "Barriers for holes were compared with 18 photoemission values from three groups, mostly of simple oxides on GaN. A change of insulator within one group's values was 0.63 eV off, against 1.03 eV for predicting no change, but among the metal oxides alone it was hardly better than predicting no change. Barriers for electrons failed the same check (1.6 eV off, no better than no change), and oxynitrides, the interface's own dipole and the other properties are unchecked.", "properties": {"barrier for holes": {"bar": "missed, with an error in a change of 0.63 eV, where 0.5 was allowed and predicting no change gives 1.03", "least_change_taken_as_resolved": "0.65 eV"}}, "failed": {"barrier for electrons": "an error in a change of 1.63 eV, against a bar of 0.50 and 1.60 for predicting no change"}}, "known_limit": "Against 12 measured cases on GaN and SiC, ten of this method's conduction edges were within about 0.8 eV, as often high as low. MgO's was about 3 eV too low, and that of an oxide of Al and Ti 1.5 eV too high. So a change in the barrier for electrons between insulators was no better than predicting none. Where our DFT code holds a lanthanide's 4f shell in the core, it uses pslibrary's PAW files with an added f projector. That projector was set by agreement with VASP, so a repeat in VASP isn't wholly independent.", "caveats": ["The learned potential treated Nd as La. DFT has Nd with its 4f shell in the core, so the edges leave out any 4f levels.", "By our own rule, a cell is partly crystallised if its cations' strongest Bragg peak is over half a perfect crystal's. Glassy ones have 0.15 to 0.4 of it, and some lie between.", "The hybrid's gaps of these glasses can miss those of real films by about 2 eV either way. Silica's is 9.9 eV against a measured 8.9 (Afanas'ev and Stesmans, 2000), and MgO's barriers on GaN are 2.3 eV for holes and 0.1 for electrons, against a measured 1.2 and 2.8 (Supardan and colleagues, 2019)."], "quench_ps": 13.8, "partly_crystallised": false, "density_g_cm3": 3.55, "optical_permittivity_zz": 2.594, "gap_ev": {"r2scan": 4.918, "hse06": 5.972, "dielectric_dependent_pbe0": 8.033, "dielectric_dependent_pbe0_with_vibrations": 7.842}, "cations": {"Nd": {"anions_around": 6.333, "median_bond_angstrom": 2.427}, "Si": {"anions_around": 4.0, "median_bond_angstrom": 1.625}}, "largest_force_left_ev_angstrom": 0.025, "structure_from_learned_potential": {"lattice_angstrom": [[12.019, 0.0, 0.0], [0.0, 12.019, 0.0], [0.0, 0.0, 12.019]], "sites_fractional": [["O", 0.0216, 0.4669, 0.1663], ["O", 0.7635, 0.8084, 0.4366], ["O", 0.9331, 0.3561, 0.5524], ["O", 0.6464, 0.1055, 0.705], ["Si", 0.1817, 0.9978, 0.6931], ["Si", 0.7558, 0.6964, 0.5143], ["Nd", 0.5908, 0.5561, 0.6582], ["Si", 0.9006, 0.2969, 0.4358], ["O", 0.4063, 0.09, 0.0386], ["O", 0.4008, 0.5459, 0.7931], ["O", 0.1735, 0.8927, 0.611], ["Si", 0.0505, 0.4516, 0.815], ["O", 0.3779, 0.9182, 0.5514], ["O", 0.0263, 0.5657, 0.3691], ["O", 0.943, 0.8439, 0.7271], ["Si", 0.2423, 0.3157, 0.8582], ["Nd", 0.2894, 0.6341, 0.6639], ["O", 0.2627, 0.5072, 0.25], ["O", 0.2776, 0.7297, 0.4822], ["Nd", 0.2814, 0.9814, 0.1308], ["O", 0.4118, 0.4761, 0.5717], ["Si", 0.1184, 0.1579, 0.0458], ["O", 0.4616, 0.9561, 0.865], ["Si", 0.7686, 0.1459, 0.7418], ["O", 0.3341, 0.7814, 0.7711], ["O", 0.784, 0.1791, 0.8712], ["Si", 0.3455, 0.8883, 0.8459], ["O", 0.203, 0.171, 0.1517], ["O", 0.6552, 0.6235, 0.0673], ["O", 0.9427, 0.9744, 0.537], ["O", 0.5688, 0.9076, 0.6381], ["O", 0.9679, 0.3577, 0.3382], ["O", 0.2514, 0.9793, 0.8051], ["Si", 0.88, 0.0435, 0.4396], ["O", 0.3746, 0.2541, 0.5608], ["O", 0.671, 0.6056, 0.4641], ["O", 0.3046, 0.4084, 0.9385], ["O", 0.3658, 0.3579, 0.3801], ["O", 0.0109, 0.2336, 0.0671], ["Si", 0.7431, 0.1148, 0.9857], ["Si", 0.2355, 0.7405, 0.0155], ["Si", 0.8587, 0.3735, 0.6655], ["O", 0.3947, 0.3596, 0.1643], ["Si", 0.8357, 0.8362, 0.3235], ["O", 0.6877, 0.4174, 0.9999], ["O", 0.6257, 0.381, 0.2572], ["O", 0.8458, 0.0393, 0.7205], ["O", 0.4703, 0.7078, 0.614], ["Si", 0.959, 0.4831, 0.2837], ["O", 0.5471, 0.9215, 0.0615], ["Si", 0.3774, 0.527, 0.9215], ["Si", 0.9445, 0.9638, 0.6712], ["Si", 0.643, 0.3119, 0.3695], ["O", 0.9398, 0.38, 0.7748], ["O", 0.2356, 0.1097, 0.6314], ["O", 0.9476, 0.7616, 0.3312], ["O", 0.6054, 0.1083, 0.9615], ["Si", 0.4811, 0.8307, 0.5639], ["Nd", 0.3267, 0.0466, 0.4382], ["O", 0.8524, 0.7618, 0.9276], ["Si", 0.5538, 0.0405, 0.6366], ["Si", 0.6296, 0.5366, 0.9684], ["O", 0.0748, 0.743, 0.5026], ["Nd", 0.1825, 0.388, 0.1137], ["O", 0.4945, 0.501, 0.9844], ["O", 0.7682, 0.7955, 0.2176], ["O", 0.622, 0.9676, 0.3166], ["Si", 0.3463, 0.1827, 0.6713], ["O", 0.3338, 0.2528, 0.7827], ["O", 0.4656, 0.5401, 0.295], ["O", 0.8017, 0.9957, 0.9977], ["Si", 0.524, 0.873, 0.3113], ["Nd", 0.6565, 0.5951, 0.2661], ["O", 0.6599, 0.585, 0.8475], ["O", 0.1144, 0.759, 0.9662], ["Nd", 0.5625, 0.2912, 0.0889], ["O", 0.109, 0.0271, 0.0205], ["O", 0.4406, 0.0916, 0.6869], ["O", 0.7501, 0.0671, 0.4709], ["O", 0.6129, 0.1827, 0.3317], ["Si", 0.6358, 0.07, 0.4019], ["Nd", 0.8656, 0.6591, 0.7658], ["Si", 0.9844, 0.678, 0.4294], ["Nd", 0.7016, 0.8144, 0.0418], ["Nd", 0.9817, 0.8947, 0.9266], ["Si", 0.3793, 0.4395, 0.2707], ["O", 0.1845, 0.2298, 0.9428], ["O", 0.9354, 0.1654, 0.4284], ["O", 0.7786, 0.4788, 0.6675], ["O", 0.407, 0.9431, 0.2932], ["Nd", 0.8827, 0.3697, 0.0451], ["O", 0.8334, 0.5142, 0.2536], ["O", 0.5617, 0.3469, 0.4744], ["Si", 0.1817, 0.8256, 0.4915], ["O", 0.5263, 0.7648, 0.2341], ["O", 0.0468, 0.4426, 0.9491], ["O", 0.3114, 0.851, 0.9734], ["O", 0.1623, 0.3811, 0.773], ["O", 0.5417, 0.0734, 0.5012], ["Nd", 0.3392, 0.6904, 0.2983], ["O", 0.3002, 0.6218, 0.9835], ["O", 0.051, 0.5718, 0.7577], ["O", 0.7505, 0.2091, 0.0813], ["O", 0.7927, 0.2551, 0.6704], ["Si", 0.4281, 0.3669, 0.4996], ["O", 0.0546, 0.027, 0.7261], ["O", 0.1926, 0.9174, 0.3942], ["Si", 0.504, 0.0171, 0.9815], ["O", 0.7677, 0.3109, 0.4176], ["O", 0.8852, 0.6496, 0.5164], ["O", 0.5216, 0.8156, 0.4352], ["O", 0.8763, 0.9669, 0.3288], ["O", 0.7226, 0.7131, 0.6426], ["O", 0.247, 0.7657, 0.1481]]}, "structure_after_r2scan": {"lattice_angstrom": [[12.516, 0.107, -0.411], [0.107, 11.499, -0.202], [-0.411, -0.202, 12.048]], "sites_fractional": [["O", 0.9823, 0.4161, 0.1721], ["O", 0.7449, 0.7763, 0.3849], ["O", 0.9248, 0.3406, 0.5886], ["O", 0.6749, 0.094, 0.7079], ["Si", 0.1944, 0.9929, 0.683], ["Si", 0.76, 0.6838, 0.4867], ["Nd", 0.6151, 0.5559, 0.6403], ["Si", 0.8859, 0.2985, 0.4626], ["O", 0.4629, 0.0777, 0.0909], ["O", 0.3269, 0.5436, 0.8073], ["O", 0.1937, 0.8676, 0.6164], ["Si", 0.0433, 0.453, 0.8336], ["O", 0.3873, 0.9168, 0.5545], ["O", 0.024, 0.5656, 0.3445], ["O", 0.9613, 0.8904, 0.7478], ["Si", 0.2335, 0.3074, 0.8623], ["Nd", 0.323, 0.6513, 0.6584], ["O", 0.2711, 0.4976, 0.2353], ["O", 0.2743, 0.7223, 0.4625], ["Nd", 0.2991, 0.9985, 0.1293], ["O", 0.4253, 0.4843, 0.5883], ["Si", 0.1214, 0.1484, 0.027], ["O", 0.4294, 0.003, 0.8856], ["Si", 0.7776, 0.1657, 0.7509], ["O", 0.3732, 0.795, 0.7782], ["O", 0.7932, 0.1745, 0.8856], ["Si", 0.3439, 0.9002, 0.8563], ["O", 0.1984, 0.184, 0.1391], ["O", 0.6422, 0.6041, 0.0541], ["O", 0.9213, 0.9598, 0.5388], ["O", 0.5755, 0.9125, 0.6477], ["O", 0.9399, 0.3698, 0.372], ["O", 0.236, 0.9709, 0.8083], ["Si", 0.8612, 0.0375, 0.4425], ["O", 0.3788, 0.2579, 0.5647], ["O", 0.682, 0.5775, 0.4523], ["O", 0.2812, 0.4004, 0.96], ["O", 0.3682, 0.3658, 0.3867], ["O", 0.0104, 0.2179, 0.0243], ["Si", 0.7524, 0.1001, 0.9917], ["Si", 0.2364, 0.7499, 0.0239], ["Si", 0.8551, 0.387, 0.6911], ["O", 0.418, 0.3338, 0.1776], ["Si", 0.8214, 0.8306, 0.2928], ["O", 0.6621, 0.3863, 0.9947], ["O", 0.6353, 0.392, 0.2719], ["O", 0.8832, 0.1047, 0.706], ["O", 0.4893, 0.7062, 0.6108], ["Si", 0.9349, 0.4743, 0.2833], ["O", 0.5671, 0.8836, 0.0072], ["Si", 0.3496, 0.5209, 0.9347], ["Si", 0.9592, 0.9984, 0.6669], ["Si", 0.6423, 0.3276, 0.3869], ["O", 0.9275, 0.3796, 0.8099], ["O", 0.2685, 0.0969, 0.6346], ["O", 0.9382, 0.769, 0.3094], ["O", 0.6193, 0.1001, 0.9681], ["Si", 0.493, 0.8351, 0.5656], ["Nd", 0.3299, 0.0542, 0.4465], ["O", 0.8621, 0.742, 0.8948], ["Si", 0.5674, 0.0512, 0.6433], ["Si", 0.6018, 0.5083, 0.9576], ["O", 0.0744, 0.7508, 0.4799], ["Nd", 0.1548, 0.3911, 0.1175], ["O", 0.4724, 0.4884, 0.9742], ["O", 0.7632, 0.7979, 0.1763], ["O", 0.6066, 0.9735, 0.3154], ["Si", 0.3625, 0.1896, 0.6795], ["O", 0.3291, 0.2656, 0.7843], ["O", 0.4654, 0.5399, 0.2925], ["O", 0.8085, 0.974, 0.9909], ["Si", 0.5144, 0.8758, 0.3156], ["Nd", 0.6451, 0.6012, 0.2523], ["O", 0.6208, 0.5537, 0.8354], ["O", 0.1197, 0.754, 0.9656], ["Nd", 0.5774, 0.2642, 0.1176], ["O", 0.1225, 0.009, 0.0219], ["O", 0.4726, 0.1198, 0.7037], ["O", 0.74, 0.0637, 0.4781], ["O", 0.61, 0.1938, 0.3398], ["Si", 0.6275, 0.0756, 0.4084], ["Nd", 0.8969, 0.6907, 0.7201], ["Si", 0.9829, 0.6837, 0.4052], ["Nd", 0.7131, 0.7746, 0.9949], ["Nd", 0.9821, 0.885, 0.9431], ["Si", 0.3863, 0.4303, 0.2674], ["O", 0.1916, 0.1986, 0.9265], ["O", 0.9177, 0.162, 0.4395], ["O", 0.8022, 0.5123, 0.6764], ["O", 0.3988, 0.9479, 0.3011], ["Nd", 0.8716, 0.3458, 0.0153], ["O", 0.8224, 0.5356, 0.2567], ["O", 0.561, 0.3591, 0.4869], ["Si", 0.1847, 0.8236, 0.4834], ["O", 0.5094, 0.7654, 0.2328], ["O", 0.0503, 0.4583, 0.9673], ["O", 0.3126, 0.8558, 0.9786], ["O", 0.1384, 0.3669, 0.7876], ["O", 0.5434, 0.0823, 0.5083], ["Nd", 0.3396, 0.6891, 0.2873], ["O", 0.3013, 0.6242, 0.0166], ["O", 0.0337, 0.5661, 0.7616], ["O", 0.7707, 0.1942, 0.0933], ["O", 0.7596, 0.2948, 0.7048], ["Si", 0.4315, 0.3729, 0.5077], ["O", 0.0779, 0.0529, 0.6709], ["O", 0.1907, 0.9365, 0.4097], ["Si", 0.5212, 0.01, 0.9895], ["O", 0.7573, 0.3173, 0.4527], ["O", 0.8919, 0.6576, 0.4933], ["O", 0.5286, 0.8195, 0.4383], ["O", 0.8475, 0.9676, 0.3244], ["O", 0.7337, 0.7252, 0.6106], ["O", 0.246, 0.7951, 0.1541]]}, "run_times": ["r²SCAN and HSE06 on the channel's crystal in our DFT code (4 atoms): 11 s on 16 vCPUs (Intel Xeon).", "melt, quench and vibrations of the glass with PET-MAD, 6 runs (114 atoms): 889 to 2,690 s each on 4 vCPUs (AMD EPYC, Intel Xeon).", "r²SCAN relaxation of the glass in our DFT code, 6 runs (114 atoms): 213 to 522 s each on 16 vCPUs (AMD EPYC, Intel Xeon).", "levels of the glass in our DFT code, once with HSE06 and twice with dielectric-dependent PBE0, 6 runs (114 atoms): 243 to 444 s each on 16 vCPUs (AMD EPYC, Intel Xeon).", "melt and quench of the insulator on the channel with PET-MAD, 10 runs (291 atoms): 892 to 2,633 s each on 16 vCPUs (AMD EPYC, Intel Xeon).", "r²SCAN relaxation of the stack in our DFT code, 10 runs (381 atoms): 456 to 817 s each on 16 vCPUs (AMD EPYC)."]}